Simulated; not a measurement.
{"material": "Fm-3m Ca(111) on R-3m PdCoO₂(01-12)", "family": "joints between two conductors", "design": {"substrate": "PdCoO2", "film": "Ca", "fit": 1}, "method": "One abrupt interface between two stoichiometric slabs in vacuum, at 0 K, with the film strained to the substrate. Indices are on the axes of each space group's standard setting. Each crystal was relaxed beforehand in r²SCAN+rVV10 in VASP. The learned potential PET-MAD ranked its faces and endings, and with D3 chose the arrangement, and but for magnetic metals and some other magnets set the film's thinning and inner displacements and each slab's far face, which DFT holds as they are. r²SCAN+rVV10 in our DFT code (PAW, 480 eV, dipole correction) relaxed up to 6 Å on each side of the interface, and the same atoms of each slab alone, for up to three pairs of endings. The values are those of the pair with the highest work of separation less the cost of its two cuts, which is the potential's less what the bare slabs gain in DFT.", "check_against_measurements": {"summary": "The works were compared with published values for 30 pairs. The 6 pairs of solid elements, whose values rest on estimated surface energies, were 0.27 J/m² off (root mean square), but the 24 of a metal on a carbide, nitride or boride, mostly measured as liquid drops and then raised by 28% (the median by which the solid metals' calculated surface energies exceed their liquids' measured surface tensions), were 1.3 J/m² too high on average, and their differences hardly beat predicting none (1.15 against 1.26 J/m²). The work functions of 41 faces, nearly all of elements, were 0.31 eV off, and 0.11 eV too low on average. Works between other compounds, and the distance, are unchecked. About a fifth of the library was added after this comparison: most of its magnets, ordered alloys and semimetals, every crystal of over 24 atoms, and those with Pr, Nd or a noble gas.", "properties": {"work of separation": {"bar": "missed, with an error in a change of 1.18 J/m², against a bar of 0.45 and 1.44 for predicting no change", "least_change_taken_as_resolved": "1.45 J/m²"}, "contact potential": {"bar": "missed, with an error in a change of 0.41 eV, against a bar of 0.30 and 0.82 for predicting no change", "least_change_taken_as_resolved": "0.45 eV"}}}, "warnings": ["Nothing tests how far the two crystals would react in time, or whether this interface could be grown. Other faces, endings or oxygen contents can give very different values."], "substrate": {"formula": "PdCoO2", "space_group": "R-3m", "lattice_lengths_A": [2.817, 2.817, 17.74], "face": "(01-12)", "cells_in_the_ending": 1, "outer_planes_before_relaxing": "O, PdCo at 0.5 Å, O at 1.1 Å, O at 2.4 Å", "on_the_relaxed_bare_face": "each element's outermost atom lies at a depth of 0.0 Å for O, 0.5 Å for Co and 0.6 Å for Pd", "bare_work_function_eV": 5.02}, "film": {"formula": "Ca", "space_group": "Fm-3m", "lattice_lengths_A": [5.555, 5.555, 5.555], "face": "(111)", "cells_in_the_ending": 1, "outer_planes_before_relaxing": "Ca, Ca at 3.2 Å", "note": "The lattice lengths are the unstrained crystal's, and the bare levels the strained film's.", "bare_work_function_eV": 3.18}, "fit": "8 cells of Ca(111) on 6 of PdCoO₂(01-12), with [1-21] along [20-2-1], in 103.7 Å² and 152 atoms; the film is strained by −0.3% and −2.7% in the plane and +0.4% along its normal", "values": {"work_of_separation_J_per_m2": 2.66, "shortest_distance_across_A": 2.12, "contact_potential_eV": -1.84}, "standard_errors": {}, "definitions": {"work_of_separation_J_per_m2": "The energy to part the interface into two relaxed slabs, with the film still strained.", "shortest_distance_across_A": "The shortest distance between an atom of the substrate and one of the film.", "contact_potential_eV": "The film's work function less the substrate's, on the bare faces that join."}, "search": ["the learned potential PET-MAD, with D3's dispersion, relaxed 32 placings, and has a work of separation of 2.70 J/m² for this one", "PdCoO₂ ends, before relaxing and in one cell of its face, in O, PdCo at 0.5 Å, O at 1.1 Å, O at 2.4 Å"], "other_endings": [], "bonding": "shortest distance across 2.12 Å (Ca–O, the film's atom first); contacts within 1.17 times their covalent radii and 0.7 Å of both atoms' shortest: Ca–O 13.5 per nm² at 2.12–2.82 Å, Ca–Co 6.8 per nm² at 2.57–3.02 Å, Ca–Pd 6.8 per nm² at 2.59–3.00 Å", "structure": {"cell_A": [[2.817, 6.133, 0.0], [-14.085, 6.133, 0.0], [0.0, 0.0, 35.84]], "symbols": "O Co Pd O O Co Pd O O Co Pd O O Co Pd O O Co Pd O O Co Pd O O Co Pd O O Co Pd O O Co Pd O O Co Pd O O Co Pd O O Co Pd O O Co Pd O O Co Pd O O Co Pd O O Co Pd O O Co Pd O O Co Pd O O Co Pd O O Co Pd O O Co Pd O O Co Pd O O Co Pd O O Co Pd O O Co Pd O O Co Pd O O Co Pd O O Co Pd O O Co Pd O O Co Pd O Ca Ca Ca Ca Ca Ca Ca Ca Ca Ca Ca Ca Ca Ca Ca Ca Ca Ca Ca Ca Ca Ca Ca Ca Ca Ca Ca Ca Ca Ca Ca Ca", "substrate_atoms": 120, "positions_from_the_learned_potential_A": [[-9.86, 8.5, 6.98], [-11.27, 9.54, 7.52], [-9.86, 6.62, 7.55], [-9.86, 10.77, 7.96], [-11.27, 9.18, 9.32], [-9.86, 10.32, 9.83], [-11.27, 7.25, 9.85], [-11.27, 11.46, 10.36], [-9.86, 9.83, 11.66], [-11.27, 10.97, 12.19], [-9.86, 7.91, 12.19], [-12.68, 5.98, 12.73], [-11.27, 10.5, 14.02], [-9.87, 11.65, 14.56], [-11.28, 8.56, 14.52], [-11.28, 6.65, 15.06], [-9.9, 11.18, 16.47], [-11.27, 6.15, 16.95], [-9.83, 9.16, 16.88], [-9.84, 7.25, 17.48], [-7.04, 8.5, 6.98], [-8.45, 9.54, 7.52], [-7.04, 6.62, 7.55], [-9.86, 4.63, 7.96], [-8.45, 9.18, 9.32], [-7.04, 10.32, 9.83], [-8.45, 7.25, 9.85], [-11.27, 5.32, 10.36], [-7.04, 9.83, 11.66], [-8.45, 10.97, 12.19], [-7.04, 7.91, 12.19], [-9.86, 5.98, 12.7], [-8.46, 10.5, 14.01], [-9.86, 5.52, 14.53], [-8.45, 8.56, 14.49], [-8.44, 6.65, 15.02], [-9.86, 5.05, 16.35], [-8.47, 6.21, 16.9], [-7.04, 9.22, 16.79], [-7.05, 7.24, 17.68], [-4.23, 8.5, 6.98], [-5.63, 9.54, 7.52], [-4.22, 6.62, 7.55], [-7.04, 4.63, 7.96], [-5.63, 9.18, 9.32], [-7.04, 4.19, 9.83], [-5.63, 7.25, 9.85], [-8.45, 5.32, 10.36], [-7.04, 3.7, 11.66], [-8.45, 4.84, 12.19], [-4.23, 7.91, 12.19], [-7.04, 5.98, 12.72], [-8.45, 4.37, 14.01], [-7.04, 5.5, 14.55], [-5.62, 8.56, 14.5], [-5.63, 6.64, 15.05], [-7.03, 5.05, 16.47], [-5.6, 6.21, 16.95], [-4.26, 9.2, 16.92], [-4.24, 7.26, 17.59], [-4.23, 2.37, 6.98], [-5.63, 3.41, 7.52], [-1.41, 6.62, 7.55], [-4.22, 4.63, 7.96], [-5.63, 3.05, 9.32], [-4.23, 4.19, 9.83], [-2.82, 7.25, 9.85], [-5.63, 5.32, 10.36], [-4.22, 3.7, 11.66], [-5.63, 4.84, 12.19], [-1.41, 7.91, 12.19], [-4.23, 5.98, 12.72], [-5.63, 4.37, 14.02], [-4.22, 5.5, 14.55], [-2.82, 8.57, 14.52], [-2.82, 6.65, 15.04], [-4.2, 5.04, 16.43], [-2.8, 6.22, 16.93], [-4.27, 3.01, 16.94], [-1.42, 7.22, 17.76], [-12.68, 8.5, 6.98], [0.0, 3.41, 7.52], [-12.67, 6.62, 7.55], [1.41, 4.63, 7.96], [0.0, 3.05, 9.32], [1.41, 4.19, 9.83], [0.0, 1.12, 9.85], [0.0, 5.32, 10.36], [1.41, 3.7, 11.66], [-0.0, 4.84, 12.19], [-12.68, 7.91, 12.19], [1.41, 5.98, 12.71], [0.0, 4.38, 14.02], [1.41, 5.52, 14.55], [0.01, 2.44, 14.54], [0.0, 0.53, 15.05], [1.42, 5.08, 16.41], [-0.04, 0.12, 16.97], [-12.58, 9.24, 16.96], [-12.62, 7.18, 17.87], [-1.41, 2.37, 6.98], [-2.82, 3.41, 7.52], [1.41, 6.62, 7.55], [-1.41, 4.63, 7.96], [-2.82, 3.05, 9.32], [-1.41, 4.19, 9.83], [0.0, 7.25, 9.85], [-2.82, 5.32, 10.36], [-1.41, 3.7, 11.66], [-2.82, 4.84, 12.19], [-1.41, 1.77, 12.19], [-1.41, 5.98, 12.71], [-2.81, 4.37, 14.02], [-1.41, 5.51, 14.54], [-2.82, 2.43, 14.52], [-0.0, 6.66, 15.05], [-1.41, 5.05, 16.4], [-0.01, 6.15, 16.96], [-1.46, 3.08, 16.93], [-1.43, 1.15, 17.73], [-6.9, 5.77, 28.86], [-2.4, 6.23, 25.73], [-4.63, 5.96, 22.38], [-3.08, 7.98, 19.26], [-3.38, 4.23, 28.86], [1.12, 4.69, 25.73], [-1.1, 4.42, 22.45], [0.07, 6.71, 19.5], [-3.73, 8.07, 28.86], [-2.05, 2.39, 25.73], [-4.2, 2.15, 22.62], [-3.16, 4.38, 18.96], [0.15, 2.7, 28.86], [-9.45, 9.29, 25.73], [-11.66, 9.03, 22.57], [-10.38, 10.91, 18.93], [-0.21, 6.53, 28.86], [-12.62, 6.99, 25.73], [-0.64, 0.57, 22.58], [0.11, 2.4, 19.11], [-10.42, 7.3, 28.86], [-5.93, 7.76, 25.73], [-8.18, 7.38, 22.6], [-7.05, 8.84, 19.32], [-10.77, 11.13, 28.86], [-9.09, 5.46, 25.73], [-11.28, 5.07, 22.5], [-10.69, 7.29, 19.43], [-7.25, 9.6, 28.86], [-5.57, 3.93, 25.73], [-7.75, 3.59, 22.52], [-7.06, 5.23, 19.0]], "relaxed_positions_A": [[-9.86, 8.5, 6.98], [-11.27, 9.54, 7.52], [-9.86, 6.62, 7.55], [-9.86, 10.77, 7.96], [-11.27, 9.18, 9.32], [-9.86, 10.32, 9.83], [-11.27, 7.25, 9.85], [-11.27, 11.46, 10.36], [-9.86, 9.83, 11.66], [-11.27, 10.97, 12.19], [-9.86, 7.91, 12.19], [-12.68, 5.98, 12.72], [-11.27, 10.5, 14.01], [-9.86, 11.64, 14.55], [-11.28, 8.55, 14.5], [-11.28, 6.65, 15.05], [-9.89, 11.15, 16.44], [-11.26, 6.1, 16.96], [-9.83, 9.15, 16.86], [-9.83, 7.24, 17.45], [-7.04, 8.5, 6.98], [-8.45, 9.54, 7.52], [-7.04, 6.62, 7.55], [-9.86, 4.63, 7.96], [-8.45, 9.18, 9.32], [-7.04, 10.32, 9.83], [-8.45, 7.25, 9.85], [-11.27, 5.32, 10.36], [-7.04, 9.83, 11.66], [-8.45, 10.97, 12.19], [-7.04, 7.91, 12.19], [-9.86, 5.98, 12.7], [-8.46, 10.49, 14.01], [-9.86, 5.51, 14.52], [-8.45, 8.55, 14.49], [-8.43, 6.64, 15.02], [-9.86, 5.02, 16.32], [-8.48, 6.17, 16.89], [-7.03, 9.2, 16.78], [-7.05, 7.24, 17.63], [-4.23, 8.5, 6.98], [-5.63, 9.54, 7.52], [-4.22, 6.62, 7.55], [-7.04, 4.63, 7.96], [-5.63, 9.18, 9.32], [-7.04, 4.19, 9.83], [-5.63, 7.25, 9.85], [-8.45, 5.32, 10.36], [-7.04, 3.7, 11.66], [-8.45, 4.84, 12.19], [-4.23, 7.91, 12.19], [-7.04, 5.98, 12.72], [-8.45, 4.35, 14.01], [-7.04, 5.49, 14.55], [-5.63, 8.54, 14.49], [-5.64, 6.63, 15.05], [-7.03, 5.02, 16.44], [-5.59, 6.17, 16.95], [-4.26, 9.18, 16.91], [-4.23, 7.24, 17.52], [-4.23, 2.37, 6.98], [-5.63, 3.41, 7.52], [-1.41, 6.62, 7.55], [-4.22, 4.63, 7.96], [-5.63, 3.05, 9.32], [-4.23, 4.19, 9.83], [-2.82, 7.25, 9.85], [-5.63, 5.32, 10.36], [-4.22, 3.7, 11.66], [-5.63, 4.84, 12.19], [-1.41, 7.91, 12.19], [-4.23, 5.98, 12.72], [-5.63, 4.35, 14.01], [-4.22, 5.49, 14.55], [-2.82, 8.54, 14.5], [-2.82, 6.64, 15.03], [-4.2, 5.0, 16.41], [-2.79, 6.17, 16.94], [-4.26, 2.98, 16.93], [-1.41, 7.19, 17.74], [-12.68, 8.5, 6.98], [0.0, 3.41, 7.52], [-12.67, 6.62, 7.55], [1.41, 4.63, 7.96], [0.0, 3.05, 9.32], [1.41, 4.19, 9.83], [0.0, 1.12, 9.85], [0.0, 5.32, 10.36], [1.41, 3.7, 11.66], [0.0, 4.84, 12.19], [-12.68, 7.91, 12.19], [1.41, 5.98, 12.71], [0.01, 4.37, 14.02], [1.41, 5.52, 14.54], [0.01, 2.43, 14.52], [0.01, 0.53, 15.05], [1.43, 5.04, 16.38], [-0.04, 0.09, 16.97], [-12.57, 9.22, 16.96], [-12.62, 7.19, 17.82], [-1.41, 2.37, 6.98], [-2.82, 3.41, 7.52], [1.41, 6.62, 7.55], [-1.41, 4.63, 7.96], [-2.82, 3.05, 9.32], [-1.41, 4.19, 9.83], [0.0, 7.25, 9.85], [-2.82, 5.32, 10.36], [-1.41, 3.7, 11.66], [-2.82, 4.84, 12.19], [-1.41, 1.77, 12.19], [-1.41, 5.98, 12.71], [-2.81, 4.35, 14.01], [-1.41, 5.51, 14.54], [-2.82, 2.42, 14.51], [-0.0, 6.66, 15.07], [-1.41, 5.0, 16.37], [-0.0, 6.06, 16.95], [-1.47, 3.06, 16.93], [-1.43, 1.12, 17.71], [-6.91, 5.75, 28.88], [-2.42, 6.21, 25.74], [-4.66, 5.93, 22.36], [-3.11, 7.93, 19.24], [-3.39, 4.21, 28.88], [1.1, 4.67, 25.74], [-1.12, 4.4, 22.44], [0.04, 6.73, 19.44], [-3.74, 8.05, 28.88], [-2.06, 2.37, 25.74], [-4.21, 2.12, 22.62], [-3.22, 4.38, 18.97], [0.13, 2.68, 28.88], [-9.46, 9.27, 25.74], [-11.69, 9.03, 22.56], [-10.33, 10.93, 18.92], [-0.22, 6.51, 28.88], [-12.63, 6.97, 25.74], [-0.65, 0.56, 22.58], [0.07, 2.33, 19.12], [-10.43, 7.28, 28.88], [-5.94, 7.74, 25.74], [-8.21, 7.37, 22.61], [-7.06, 8.75, 19.33], [-10.78, 11.11, 28.88], [-9.11, 5.44, 25.74], [-11.29, 5.06, 22.44], [-10.75, 7.38, 19.35], [-7.26, 9.58, 28.88], [-5.59, 3.91, 25.74], [-7.76, 3.56, 22.54], [-7.09, 5.18, 18.97]], "largest_force_eV_per_A": 0.045}, "run_times": ["structure search with the learned potential PET-MAD and D3 (152 atoms): 255 s on 16 vCPUs (AMD EPYC).", "r²SCAN+rVV10 relaxation of a slab in our DFT code, 2 runs (120 to 152 atoms): 243 to 1,327 s each on 16 vCPUs (Intel Xeon).", "r²SCAN+rVV10 single point of a slab in our DFT code, 2 runs (120 to 152 atoms): 246 to 666 s each on 16 vCPUs (Intel Xeon).", "r²SCAN+rVV10 relaxation of a slab in our DFT code (32 atoms): 139 s on 16 vCPUs (Intel Xeon).", "r²SCAN+rVV10 single point of a slab in our DFT code (32 atoms): 234 s on 16 vCPUs (Intel Xeon)."]}